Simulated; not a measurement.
{"material": "amorphous Ge₂₈Se₄₉S₂₃", "nominal_atomic_percent": {"Ge": 28.0, "S": 23.0, "Se": 49.0}, "how_its_cells_were_made": "A learned potential (a NEP) cooled 6 melts of about 100 atoms (starting temperature 1200 K) at 0.7 K/ps, under 0.3 GPa, and another, PET-MAD, annealed them. VASP, in r²SCAN+rVV10 without spin, then relaxed each glass's atoms and volume at 0 K. The melts were cooled under a load, which was chosen to bring six trial glasses near their measured densities. So fast a quench leaves more disorder than a real glass has, and the composition may really crystallise or unmix.", "cell": "Number 3 of 6. One cell's values scatter about the glass's.", "atoms_in_the_cell": {"Ge": 28, "S": 23, "Se": 49}, "structure": {"method": "A learned potential's quench, last relaxed in r²SCAN+rVV10 by our DFT code.", "cubic_cell_side_angstrom": 14.518, "positions_angstrom": {"Ge": [[10.82, 1.71, 5.93], [2.26, 8.79, 4.37], [14.25, 7.12, 10.89], [10.5, 5.12, 0.57], [11.56, 11.54, 12.22], [2.11, 14.0, 12.63], [3.15, 2.73, 1.89], [3.6, 5.78, 3.08], [13.78, 10.26, 3.15], [11.58, 0.76, 9.05], [8.06, 9.14, 3.62], [4.55, 14.34, 1.03], [6.93, 11.74, 1.53], [0.63, 14.05, 9.27], [4.87, 8.27, 10.17], [1.34, 12.08, 5.95], [4.81, 4.99, 9.21], [11.28, 8.65, 5.04], [10.12, 12.65, 0.19], [10.82, 0.77, 2.55], [0.31, 11.14, 13.78], [12.66, 5.68, 7.99], [5.05, 8.89, 2.07], [9.17, 12.73, 9.61], [5.9, 1.97, 8.9], [6.47, 10.62, 9.51], [2.84, 2.02, 10.38], [2.14, 8.35, 12.22]], "S": [[4.26, 10.37, 9.68], [7.09, 8.59, 10.22], [4.54, 0.61, 10.03], [1.71, 1.64, 12.3], [2.7, 0.57, 2.03], [9.89, 4.97, 12.98], [13.65, 10.79, 11.91], [7.21, 0.64, 7.66], [8.32, 7.35, 2.2], [11.28, 13.16, 2.05], [4.82, 3.43, 7.61], [1.28, 8.62, 10.2], [1.96, 12.89, 10.69], [9.08, 8.78, 5.54], [7.01, 3.02, 10.58], [11.66, 14.42, 6.99], [5.9, 9.34, 4.1], [4.24, 7.5, 12.16], [1.87, 5.73, 1.64], [8.67, 11.12, 2.79], [11.59, 10.34, 3.64], [11.64, 2.99, 8.83], [3.25, 6.89, 4.99]], "Se": [[14.28, 5.05, 9.79], [6.13, 9.92, 0.24], [9.84, 1.94, 0.71], [9.27, 0.94, 4.34], [2.8, 9.57, 2.21], [0.41, 12.22, 3.75], [12.53, 2.97, 4.86], [14.51, 8.22, 4.05], [10.2, 10.45, 13.86], [7.19, 12.39, 10.84], [4.26, 3.64, 3.8], [5.18, 12.79, 2.72], [13.43, 10.05, 0.8], [13.99, 7.72, 7.53], [11.3, 13.76, 13.0], [10.87, 11.15, 9.98], [11.49, 6.51, 3.87], [4.49, 3.11, 14.49], [12.81, 4.82, 0.82], [4.16, 7.04, 8.29], [11.9, 4.75, 11.9], [1.37, 1.67, 8.53], [6.08, 1.66, 0.91], [9.85, 3.16, 7.53], [2.66, 13.99, 5.83], [13.01, 3.37, 13.48], [6.96, 11.04, 7.21], [1.01, 3.72, 2.0], [10.54, 7.42, 1.89], [10.92, 6.55, 9.6], [6.08, 0.08, 5.85], [3.36, 4.26, 10.94], [9.01, 12.21, 7.26], [4.33, 13.5, 13.33], [7.88, 13.42, 0.18], [2.52, 10.39, 13.38], [0.56, 6.87, 13.13], [13.18, 14.47, 10.56], [2.61, 10.08, 6.33], [14.39, 12.28, 7.83], [9.49, 0.47, 10.11], [5.29, 6.6, 1.62], [12.2, 9.14, 7.17], [7.08, 5.12, 9.91], [0.5, 13.44, 14.29], [13.02, 1.27, 3.32], [8.96, 3.82, 1.83], [12.09, 8.17, 10.82], [4.7, 12.81, 6.48]]}}, "density": {"method": "The volume that VASP's r²SCAN+rVV10 gave after the learned potential's quench.", "known_error": "It was about 4% under the measured density in 32 chalcogenide glasses and films.", "g_per_cm3": 3.6}, "thermal_conductivity": {"method": "Calculated by the harmonic theory of Allen and Feldman, in r²SCAN+rVV10 without spin, by our plane-wave PAW DFT code. That relaxed the cell's atoms again at its volume, to 0.003 eV/Å, and found its force constants by perturbation theory, at 300 eV and Γ. They were interpolated to 4×4×4 wavevectors, with the long-ranged forces of the Born charges. A mode's diffusivity sums its couplings to the others by the heat flux, and we gave that sum's delta function a Gaussian's standard deviation of 0.48 meV, which is four spacings of the lower half of the modes. The modes have Bose–Einstein statistics, and the structure is frozen at every temperature. Anharmonicity, the long free paths of sound waves, any electrons' heat and a film's interfaces are left out.", "known_error": "It usually reads low, and it failed its check on changes. For about 35 chalcogenide glasses and films at room temperature, it gave a median of about 0.75 of the measured value, and 0.6 to 1.15 for eight in ten. Most bulk selenides read about 0.7, as did Ge₂Sb₂Te₅, the best-measured film, while one laboratory's films and two Te-rich glasses mostly read high. It followed the changes among bulk Ge–Ga–Se glasses, but among like tellurides it did worse than assuming none. Other temperatures are unchecked, and many such glasses soften or crystallise below 600 K.", "at_300_k_w_per_m_k": 0.146, "along_x_y_and_z_at_300_k_w_per_m_k": [0.15, 0.161, 0.127], "by_temperature_w_per_m_k": {"100 K": 0.129, "150 K": 0.138, "200 K": 0.142, "250 K": 0.145, "300 K": 0.146, "400 K": 0.148, "500 K": 0.148, "600 K": 0.149}}, "dielectric_response": {"method": "Perturbation theory in r²SCAN+rVV10 by our DFT code, on one shifted k-point, with the ions' part from the harmonic modes at Γ. One soft mode can dominate that part in a cell.", "known_error": "These weren't checked against measurements, and defect levels in a quenched cell's gap can inflate them. In 99 chalcogenide cells the electronic constant was a median 6% above that of a method in VASP, and the static one 9%.", "electronic_dielectric_constant": 5.51, "static_dielectric_constant": 7.7, "mean_born_charges_e": {"Ge": 2.46, "S": -1.24, "Se": -0.82}}, "run_times": ["r²SCAN+rVV10 relaxation, perturbation theory with a field and Allen–Feldman sums in our DFT code (100 atoms): 998 s on 16 vCPUs (AMD EPYC)."]}